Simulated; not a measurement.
{"formula": "CoCrS2", "space_group": "P-4m2", "property": "magnetic ground state among collinear orders", "method": {"name": "r²SCAN+rVV10", "program": "dft", "known_error": "On metals of V to Ni other than oxides and halides in our tests, it told rightly whether a magnet has a net moment or is an antiferromagnet in 82 of 96, made strong magnets' net moments 14% too large on average, and gave moments to 13 of 22 that have no magnetic order. Its competing phases and elements may have used one too. Put on one zero, their energies agreed within 0.13 meV per atom in nine of ten, but about one magnetic run in fifty ended in another state."}, "notes": ["The moments are spins alone, and a site's is that within a sphere whose radius is about 0.4 of its atom's shortest bond.", "Without a U, r²SCAN+rVV10 can turn an insulating sulfide or selenide with moments into a metal, as r²SCAN did GaV₄S₈ in our tests, though most such metals had no gap in HSE06 either.", "r²SCAN+rVV10 can give a metal moments that are too large, or that the real one lacks, and can choose the wrong order.", "r²SCAN puts the magnetic metals Cr, Fe and Co too low in energy beside many of their compounds, so this crystal's energy above the hull may be too high."], "caution": "Some of these results are doubtful; see the notes after them.", "values": {"magnetic_order": "antiferromagnetic", "kind_of_order_is_decided_in_this_method": false, "net_moment_μB_per_formula_unit": 0.0, "site_moments_μB": {"Co": [1.73, -1.73], "Cr": [2.61, -2.61], "S": [0.13, -0.13]}, "list_of_orders": [{"order": "the ground state's order (spins opposed in all of the Co–Cr pairs at 2.66 Å, none of the Co–Co pairs at 3.77 Å and all at 5.04 Å)", "energy_meV_per_magnetic_atom": -0.8}, {"order": "spins opposed in all of the Co–Cr pairs at 2.66 Å, none of the Co–Co pairs at 3.77 Å and half at 5.04 Å", "energy_meV_per_magnetic_atom": -0.5}, {"order": "Co opposed to Cr (spins opposed in all of the Co–Cr pairs at 2.66 Å, none of the Co–Co pairs at 3.77 Å and none at 5.04 Å)", "energy_meV_per_magnetic_atom": 0}]}, "structure": {"cell": {"a": 3.764, "c": 5.053}, "sites": [["Co", "1a", 0, 0, 0], ["Cr", "1b", 0.5, 0.5, 0], ["S", "2g", 0, 0.5, 0.2491]], "relaxed_in": "r²SCAN+rVV10", "starting_structure": "a calculated one from the Alexandria database"}, "ground_state": {"method": "r²SCAN+rVV10", "program": "dft", "energy_above_hull_meV_per_atom": 213}, "notes_on_the_results": {"notes": ["By their coarse meshes of k-points, the list's energies can be several meV off.", "The magnetic order is undecided, since the lowest states are too close to rank with confidence. One of them has a net moment of 1.0 μB per formula unit, and the values are for another. Spins are opposed in all of the Co–Cr pairs at 2.66 Å and in none of the Co–Co pairs at 3.76 Å.", "This is the lowest state found from 22 collinear starts. The list's distances and energies, per Co or Cr atom, are from rougher runs with fewer k-points, on the structure relaxed from parallel spins. With the two compared states relaxed and with the full k-points, this state lies 1.2 meV per Co or Cr atom below the state that parallel spins led to. Some spins of a parallel start turned over by themselves, so there is no relaxed parallel state to compare with. The list leaves out further states, from +185 up."]}}